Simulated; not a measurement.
{"step": "SiFI3* → SiFI2* + I*", "face": "tetragonal MoSi₂(110)", "about": "Part of a network of reactions for the thermal atomic layer deposition of MoSi2 on itself. The slab was cut from the crystal at rev-vdW-DF2's lattice (a = 3.215, c = 7.867 Å), and is 6.8 Å thick, with its lowest 50% of atoms held and Mo and Si outermost. In rev-vdW-DF2 its surface energy is 8% above that of the lowest face that was tried, (112), at chemical potentials midway between those of the film's equilibria with its two neighbouring solids. In rev-vdW-DF2's tests of this slab with Cl, CO and an adatom, a finer k-mesh than the energies' moved an energy of adsorption by up to 0.005 eV (0.2%), a wider cell (where the site was the same) by 0.007 eV (0.3%), and more held layers by 0.04 eV (2.1%), where the percentages are of those energies' mean size. The film is taken to be this form of the crystal, though it may grow in another, or be amorphous.", "method": "Plane-wave PAW DFT in our DFT code. rev-vdW-DF2 made the structures and vibrations, from starts that learned potentials proposed, and r²SCAN+rVV10, optB88-vdW and RPBE are single points on those structures. optB88-vdW is close kin to rev-vdW-DF2, so their agreement shows little, and RPBE has no dispersion, so it binds large fragments too weakly. A star marks what is adsorbed. Each fragment is alone in its cell on a clean face, where a film that grows is crowded and rough. Energies are electronic, with no zero-point energy unless they say so. The slab is Mo28Si56, with its lowest 42 atoms held, in a cell of 1.25 nm² by 25 Å, with a dipole correction. Its k-mesh is 2×2 shifted for structures and 3×3 for energies, which are extrapolated from a Gaussian smearing of 0.2 eV. Each energy had a search for lower electronic states. rev-vdW-DF2's also tested for a magnet, and the other methods have spin only where it found one. Wavenumbers are with the slab held still, so by the reduced mass the stretch of a bond to one of its atoms is too low, by up to about half where that atom is much the lighter. Reactants and products are each at their lowest found, and apart, from runs that aren't among those timed here. For a metal complex that any cycle doses, a whole silane, H2, O2, O3 and N2O, that is only among the forms in which it lands from the gas. Free molecules and solids were relaxed in rev-vdW-DF2 too, in cells and meshes of their own, and each method has one cutoff for them and the slab. Atoms count as bonded within 1.22 times the sum of their covalent radii plus 0.1 Å, and hollows of different stacking aren't told apart.", "search": "The learned potential PET-MAD began 18 scans and 40 guesses with the bonds half made, and refined the lowest, which it also tried at 24 other places. Another learned potential climbed from 32 copies of the lowest tops. DFT tried 4 of the lowest paths, and a lower one may exist. Moves between sites and conformers are taken to be faster than the step. One calculator jumped between all these structures, which is the likely cause of any warning on its trajectory's energy.", "known_errors": ["Against 15 barriers of small molecules on Ru, Rh, Ir and NiAl, derived from measurements (three are those of functionals that match molecular beams, one of them RPBE), the mean absolute error was 0.41 eV (46% of the mean size) in rev-vdW-DF2, 0.50 (55%) in r²SCAN+rVV10, 0.35 (39%) in optB88-vdW and 0.16 (18%) in RPBE. On average rev-vdW-DF2 put the 7 from the gas 0.56 eV (77%) too low, the 5 splittings on the surface 0.29 eV (31%) too low and the 3 recombinations 0.28 eV (22%) too high. In rev-vdW-DF2, 29 differences between them of over 0.2 eV (0.87 on average) were 58% off, and 86% had the right sign. So rev-vdW-DF2 missed our pass mark (0.2 eV and 25%, with differences under 50% off and 85% right in sign). RPBE met it. Trends between faces are barely tested. No measured case had a halogen, a precursor or a large ligand, or was on Mo or a silicide.", "A random 162 steps were searched again on PET-MAD alone, about three times as hard and from another seed. In rev-vdW-DF2 its top was over 0.1 eV lower (about 14% of a typical barrier) in 24, and that much higher in 11. Only 10 of the lower ones were converged saddles that lead to the products, and those were at most 0.5 eV lower.", "As a test of the program alone, VASP made r²SCAN+rVV10 single points on the same structures for 1099 steps of smaller fragments without spin. Its barriers differed from our DFT code's by a mean 0.004 eV (0.6% of their mean size), and by at most 0.03."], "outcome": "The top is a saddle that was converged on DFT's forces, with a negative curvature along its mode. DFT relaxations from its two sides gave the structures before and after it. Those could stop at 0.05 eV/Å, so either may be a shelf and no true minimum. The Si–I distance is already 3.41 Å in the minimum before this saddle, which is past what counts as a bond. DFT also followed that first stretch, and its top lies 0.02 eV lower in rev-vdW-DF2.", "top_above_the_reactants_eV": {"rev-vdW-DF2": 0.25, "r²SCAN+rVV10": 0.33, "optB88-vdW": 0.32, "RPBE": 0.3, "range": "0.08 eV, 27% of their mean size (0.08 eV without RPBE)"}, "top_above_the_free_molecule_eV": {"rev-vdW-DF2": -2.88, "r²SCAN+rVV10": -2.69, "optB88-vdW": -2.82, "RPBE": -1.16, "range": "1.72 eV, 72% of their mean size (0.19 eV without RPBE)", "signs": "agree"}, "reaction_energy_eV": {"rev-vdW-DF2": -0.7, "r²SCAN+rVV10": -0.7, "optB88-vdW": -0.66, "RPBE": -0.73, "range": "0.07 eV, 10% of their mean size (0.04 eV without RPBE)", "signs": "agree"}, "rates": {"about": "By transition-state theory, at kT/h over the highest in free energy of the top and the two sides, with no tunnelling, diffusion or count of equivalent paths. Where two fragments meet, a constant is per site, and is to be multiplied by both coverages. The adsorbate's atoms vibrate harmonically on a rigid slab, with imaginary modes and those under 50 cm⁻¹ raised to that, which understates the entropy of what is loosely bound.", "°C": [200, 300, 400], "forward": {"rev-vdW-DF2_zero_point_change_to_the_top_eV": -0.01, "rev-vdW-DF2_prefactor_over_the_top_at_300_°C_per_s": "4.7e+12", "log10_rate_constant_per_s": {"rev-vdW-DF2": [10.2, 10.6, 10.9], "r²SCAN+rVV10": [9.3, 9.9, 10.3], "optB88-vdW": [9.4, 10.0, 10.4], "RPBE": [9.6, 10.1, 10.5], "range": [0.9, 0.7, 0.6], "range_without_RPBE": [0.9, 0.7, 0.6]}}, "backward": {"rev-vdW-DF2_zero_point_change_to_the_top_eV": -0.01, "rev-vdW-DF2_prefactor_over_the_top_at_300_°C_per_s": "2.0e+12", "log10_rate_constant_per_s": {"rev-vdW-DF2": [2.2, 4.0, 5.2], "r²SCAN+rVV10": [1.3, 3.3, 4.6], "optB88-vdW": [1.9, 3.8, 5.0], "RPBE": [1.3, 3.3, 4.6], "range": [0.9, 0.7, 0.6], "range_without_RPBE": [0.9, 0.7, 0.6]}}, "from_the_gas": {"about": "Of an ideal gas that is trapped at every collision, and then either leaves or takes this step, on 15 sites a nm².", "collisions_per_site_and_s_at_10_Pa": [3900.0, 3500.0, 3300.0], "log10_chance_per_collision": {"rev-vdW-DF2": [0.0, 0.0, 0.0], "r²SCAN+rVV10": [0.0, 0.0, 0.0], "optB88-vdW": [0.0, 0.0, 0.0], "RPBE": [0.0, 0.0, 0.0], "range": [0.0, 0.0, 0.0], "range_without_RPBE": [0.0, 0.0, 0.0]}}}, "in_rev-vdW-DF2": {"apart": {"SiFI3*": "Si to 1 Si; I to 1 Mo (×3)", "SiFI2*": "Si to 1 Mo and 1 Si; I to 1 Mo (×2)", "I*": "I to 1 Mo"}, "along_the_path": {"before": {"eV_against_the_top_on_the_structures_mesh": -0.08, "parting_Si2–I4_Å": 3.41, "bonded": "Si to 1 Mo and 1 Si; I to 1 Mo (×2); I to 1 Mo and 1 Si"}, "top": {"eV_against_the_top_on_the_structures_mesh": 0.0, "parting_Si2–I4_Å": 3.63, "bonded": "Si to 1 Mo and 1 Si; I to 1 Mo (×2); I to 1 Mo and 2 Si"}, "after": {"eV_against_the_top_on_the_structures_mesh": -0.92, "parting_Si2–I4_Å": 5.68, "bonded": "Si to 1 Mo and 1 Si; I to 1 Mo (×3)"}}, "at_the_top": {"bonds_to_the_slab_Å": {"Si2–Si(s)": [2.62], "Si2–Mo(s)": [2.63], "I3–Mo(s)": [2.87], "I4–Si(s)": [2.81, 3.13], "I4–Mo(s)": [3.28], "I5–Mo(s)": [2.85]}, "own_bonds_Å": {"F1–Si2": 1.62, "Si2–I3": 2.76, "Si2–I5": 2.7}, "bader_charge_e": -0.72, "bader_charges_e": {"F1": -0.87, "Si2": 1.14, "I3": -0.34, "I4": -0.32, "I5": -0.33}, "work_function_eV": {"clean": 4.45, "with_it": 4.84}, "d_band_centre_of_the_bonded_atoms_when_clean_eV": -0.11, "largest_move_of_a_slab_atom_Å": 0.19, "wavenumbers_cm-1": "31i 21 35 49 58 68 87 99 104 127 138 169 204 253 780", "structure_Å": "F1 0.00 0.00 3.74; Si2 -0.60 0.09 2.24; I3 -2.70 -1.63 2.71; I4 2.69 -1.41 2.56; I5 -1.97 2.37 2.70; Si(s) -1.77 0.23 -0.10; Mo(s) 0.85 -0.29 0.08; Mo(s) -3.39 -1.75 -0.08; Si(s) 1.69 -2.82 -0.06; Si(s) 3.50 -0.72 -0.04; Mo(s) -2.52 2.69 -0.08"}}, "doubts": ["Some of these results are doubtful; see the notes after them."], "notes_on_the_results": {"doubts": ["On PET-MAD the molecule broke as it landed in 45 of 112 tries, so it probably also has a faster way to split than this one."]}, "run_times": ["a search for a fragment's poses with the learned potential PET-MAD (89 atoms): 1,302 s on 16 vCPUs (Intel Xeon).", "a search for a step's saddles with the learned potential PET-MAD (89 atoms): 474 s on 16 vCPUs (AMD EPYC).", "rev-vdW-DF2 search for a saddle and its ends in our DFT code, with the learned potential PET-MAD choosing the steps, 3 runs (89 atoms): 440 to 3,483 s each on 16 vCPUs (AMD EPYC, Intel Xeon).", "rev-vdW-DF2 relaxation of a slab in our DFT code (84 atoms): 23 s on 16 vCPUs (AMD EPYC).", "rev-vdW-DF2 single point on a slab in our DFT code, with a search for lower electronic states, 3 runs (84 to 89 atoms): 23 to 488 s each on 16 vCPUs (AMD EPYC, Intel Xeon).", "r²SCAN+rVV10 single point on a slab in our DFT code, with a search for lower electronic states, 2 runs (84 to 89 atoms): 89 to 328 s each on 16 vCPUs (AMD EPYC, Intel Xeon).", "optB88-vdW single point on a slab in our DFT code, with a search for lower electronic states, 2 runs (84 to 89 atoms): 34 to 47 s each on 16 vCPUs (AMD EPYC).", "RPBE single point on a slab in our DFT code, with a search for lower electronic states, 2 runs (84 to 89 atoms): 37 to 52 s each on 16 vCPUs (AMD EPYC).", "searches for saddles and their ends with a learned potential, and not DFT (89 atoms): 41 s on one shared H100.", "rev-vdW-DF2 force constants of an adsorbate by finite differences in our DFT code (89 atoms): 420 s on 16 vCPUs (Intel Xeon)."]}